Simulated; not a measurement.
{"film": "amorphous InGaZnO₄", "defect": "an oxygen vacancy", "method": "Plane-wave PAW DFT in VASP 6.6.1, with the potentials In_d, Ga_d_GW, Zn, O and H, at 450 eV, in a periodic amorphous cell of about 72 metal atoms, made self-consistent at the one k-point (¼, ¼, ¼). Each run begins with a rough one in PBEsol, which in a charged cell gives a BRMIX warning, as it starts from neutral atoms. Every run is a single point at a structure that r²SCAN relaxed in our DFT code, in a cell that a learned potential had quenched. A defect's structure is a minimum from a search about one site. It needn't be the lowest there, nor its charge the stable one. The cell has one defect for about 100 O, and a uniform background cancels any charge. Its O are matched to the perfect film's by the least movement, which also names any vacant site, and a distance from the defect is from the nearest of that site and its H. r²SCAN and LAK are meta-GGAs, and HSE06 is a screened hybrid. A shift is a core electron's binding energy, as XPS sees it, less its element's mean in the perfect cell. An initial-state shift has no hole, and is that of the depth of r²SCAN's 1s level, for the metals too. A shift with the hole comes from the cost in total energy of taking an electron from one atom's O 1s, In 3d, Ga 2p or Zn 2p shell and out of the cell, while the valence electrons relax, without spin, and the atoms and the other core electrons are held. That cost less the 1s level's depth is set against its mean over eight O, or two atoms of that metal, drawn at random from the perfect cell, and the difference is added to the initial-state shift. A defect's cell is aligned with the perfect one on the levels of the half of the atoms that lie furthest from the defect. The atoms described are any hydroxyl's O, the nearest metal to any H on metal and, where electrons are trapped, the nearby metal or pair of metals whose spheres gain most s electrons in r²SCAN. Beside an H, those must also match the metals that hold the electrons in our DFT code. If that leaves no O or no metal, the most changed one is added, which is that within 4 Å whose 1s level the defect moves most, up or down. In, Ga and Zn count as bonded to O within 2.65, 2.35 and 2.5 Å, and to H within 2.45, 2.2 and 2.25, and H to O within 1.3.", "film's_making": "The film is modelled by 8 cubic, periodic and stoichiometric cells of 168 atoms, with no surface and no hydrogen of their own. A learned potential cooled each from a melt, at 10 K/ps from 1,900 to 700 K, at no pressure. r²SCAN relaxed the cells to zero pressure, though a cube keeps a shear stress of about 1 GPa, and aged them: it put a vacancy (neutral, and +2) or a proton at each O, or a hydride beside each metal atom, relaxed, undid that and relaxed again, and kept any form that was over 0.04 eV lower with no O–O or metal–metal bond. A wider search can still find lower ones. A sputtered or ALD film isn't made so, and its structure may differ.", "known_errors": "An initial-state shift can have the wrong sign beside a defect: in our first 450 or so defects, r²SCAN's hole added 0.4 to 1.0 eV at a hydroxyl, and took 0.3 to 1.0 eV from a metal with trapped electrons, 0.2 ± 0.1 from a hydride's metal and 0.1 ± 0.2 from an O beside a vacancy. Beside a charged defect that was alone, with no free carriers, the shifts would be roughly 0.2 eV higher for each positive charge and lower for each negative one, which can be 100% of them, and that isn't added. The few drawn atoms leave the zero of the shifts with a hole unsure by about 0.04 eV, or 8% of a shift of 0.5 eV. In five defects' cells, a cutoff of 600 eV or four k-points moved r²SCAN's shifts by at most 0.01 eV, or 2% of their mean size. Between gases, such shifts were within about 5% of those of PySCF with all electrons, though each metal had only two or three gases. No larger cell was tried, and no second code has repeated a film.", "lab_check": "Against hydroxyls' measured O 1s shifts in eight crystalline hydroxides and oxyhydroxides, r²SCAN's were 14% (0.16 eV) off on average, mostly too small, which passes our bar of 25%. LAK's and HSE06's were 12% off. In amorphous InGaZnO₄, ZnGa₂O₄ and ZnAl₂O₄, seven separations of O 1s from a metal's line, less the same in that metal's own oxide, were 92% (0.23 eV) off in r²SCAN, which misses that bar, though the sources themselves scatter by 0.1 to 0.3 eV. The shifts of metal–metal bonds in GaSe and InSe had the right sign and were 33% too small, but are too few for a test. No shift at a vacancy or a hydride was checked.", "series": "XPS shifts: oxygen vacancies in amorphous InGaZnO₄", "cell": {"name": "cell 4, site 136", "atoms_with_no_defect": "In24 Ga24 Zn24 O96", "side_Å": 12.96, "film's_density_g/cm³": 5.84}, "charge": "0", "metals_about_the_vacant_site_in_the_perfect_film": "In3Ga", "atoms_within_4_Å_of_the_defect_or_described_below,_by_their_numbers_in_this_cell,_xyz_in_Å": "the vacant site: 0.00 0.00 0.00; In 17: 0.00 -0.27 -1.67; O 137: 1.79 -0.96 -0.68; In 8: 1.33 -0.80 1.51; Ga 31: 0.50 2.17 0.20; In 18: -2.02 0.08 1.04; O 117: 1.28 1.30 1.70; O 105: -0.64 -1.04 2.18; O 138: -1.35 2.11 1.18; O 132: -0.54 2.36 -1.34; O 98: 2.26 1.98 -0.88; O 165: -3.12 0.59 -0.72; O 77: -1.07 -1.88 -2.48; Ga 44: -2.39 2.09 -1.43; O 136: 0.82 0.73 -3.36; In 21: 3.50 0.26 -0.70; O 157: 2.15 -2.80 1.20; O 123: -1.48 -3.47 0.40; O 163: 0.90 -3.61 -1.09; Ga 42: -1.60 -3.27 -1.41; Ga 39: 2.60 -2.85 -0.70", "about_this_form": ["In r²SCAN this form's highest filled level lies over the conduction edge or within 0.3 eV of it, so in a larger cell the band may take its electrons.", "Ga 31 gains under 0.2 e of Bader charge in our DFT code's r²SCAN, or a tenth of the two trapped electrons, so it isn't counted as sharing them."], "atoms": [{"line": "O 1s of atom 137", "is": "the most changed O within 4 Å", "neighbours_(and_how_many_O_each_metal_has)": "Ga at 2.05 Å (6 O), In at 2.11 Å (6 O), In at 2.15 Å (3 O), In at 2.25 Å (5 O)", "from_the_defect_Å": 2.14, "in_the_perfect_film": "Ga at 1.90 Å (6 O), In at 2.03 Å (4 O), In at 2.09 Å (6 O)", "moved_from_there_Å": 1.06, "initial-state_shift_in_r²SCAN_eV": 0.07, "of_which_the_change_from_the_perfect_film_eV": 0.64, "shift_with_the_hole_eV": {"r²SCAN": -0.4, "LAK": -0.45, "HSE06": -0.49}}, {"line": "In 3d of atom 17", "is": "a metal with a share of the trapped electrons", "neighbours": "O at 2.10, 2.12 and 2.15 Å; nearest metal Ga at 3.12 Å", "from_the_defect_Å": 1.69, "in_the_perfect_film": "O at 2.03, 2.03, 2.05 and 2.11 Å; nearest metal Zn at 3.22 Å", "moved_from_there_Å": 0.53, "s_electrons_gained_in_r²SCAN": 0.13, "initial-state_shift_in_r²SCAN_eV": 0.19, "of_which_the_change_from_the_perfect_film_eV": 0.31, "shift_with_the_hole_eV": {"r²SCAN": -0.8, "LAK": -0.79, "HSE06": -0.96}}, {"line": "Ga 2p of atom 31", "is": "a metal that gains s electrons but holds little of the trapped ones", "neighbours": "O at 1.88, 1.88, 1.90, 2.07 and 2.09 Å; nearest metal In at 2.93 Å", "from_the_defect_Å": 2.24, "in_the_perfect_film": "O at 1.92, 1.96, 2.02, 2.03, 2.07 and 2.09 Å; nearest metal In at 3.01 Å", "moved_from_there_Å": 0.23, "s_electrons_gained_in_r²SCAN": 0.05, "initial-state_shift_in_r²SCAN_eV": -0.02, "of_which_the_change_from_the_perfect_film_eV": 0.25, "shift_with_the_hole_eV": {"r²SCAN": -0.34, "LAK": -0.36, "HSE06": -0.41}}], "other_atoms_within_4_Å": {"columns": "the atom (and its neighbours), its distance from the defect in Å, its initial-state shift in r²SCAN, and the change in that from the perfect film, in eV", "rows": ["In 8 (5 O) 2.17 0.28 0.18", "In 18 (5 O, was 6 O) 2.27 0.03 0.29", "O 117 (In2Ga, was In3Ga) 2.49 -0.37 0.19", "O 105 (In3) 2.50 -0.07 0.35", "O 138 (InGa2) 2.77 -0.16 0.16", "O 132 (Ga2Zn) 2.77 0.12 0.44", "O 98 (In2GaZn) 3.13 0.09 0.04", "O 165 (InGaZn) 3.26 -0.12 0.07", "O 77 (In2Ga) 3.30 -0.30 -0.15", "Ga 44 (4 O) 3.48 -0.03 0.14", "O 136 (In2Zn) 3.53 -0.42 -0.10", "In 21 (6 O) 3.58 -0.04 0.14", "O 157 (In2Ga2) 3.73 -0.05 -0.23", "O 123 (InGa2) 3.80 0.18 -0.06", "O 163 (In2Ga) 3.88 -0.71 -0.06", "Ga 42 (4 O) 3.91 -0.26 -0.08", "Ga 39 (6 O) 3.92 -0.17 0.28"]}, "initial-state_shifts_in_r²SCAN_of_the_cell's_95_O": {"mean_change_from_the_perfect_film_of_the_12_within_4_Å_eV": 0.11, "greatest_eV": {"here": 1.13, "at_the_same_sites_in_the_perfect_film": 1.13}, "number_over_+0.8_eV": {"here": 1, "at_the_same_sites_in_the_perfect_film": 1}}, "mean_seconds_for_one_hole_on_16_vCPUs,_with_the_last_two_starting_from_r²SCAN's_orbitals": {"the start in PBEsol": 252, "r²SCAN": 386, "LAK": 500, "HSE06": 2527}, "run_times": ["r²SCAN ground state, with core levels and field gradients, in VASP, 2 runs (167 to 168 atoms): 839 to 1,881 s each on 16 vCPUs (Intel Xeon).", "single points with a core hole in r²SCAN, then LAK, then HSE06, in VASP, 3 runs (167 atoms): 2,739 to 4,845 s each on 16 vCPUs (AMD EPYC, Intel Xeon).", "LAK ground state, with core levels and field gradients, in VASP (167 atoms): 1,572 s on 16 vCPUs (Intel Xeon).", "HSE06 ground state, with core levels and field gradients, in VASP (167 atoms): 3,747 s on 16 vCPUs (Intel Xeon)."]}